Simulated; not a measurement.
{"formula": "K2Mn(PO4)2", "space_group": "P-3", "property": "electric field gradients and quadrupole couplings", "method": {"name": "r²SCAN+U (U = 1.7 eV on Mn)", "program": "dft", "known_error": "In our tests on 74 crystals, none a known magnet or with a U, 83 quadrupole couplings lay typically 10% from the measured ones, but small ones can be far off, and in four salts with nearly degenerate d orbitals Fe's Mössbauer splittings were mostly 1.6 to 3 times too large."}, "notes": ["The gradients are for atoms at rest. Vzz is the tensor's principal value of largest size. A coupling is the size of eQVzz/h, for the isotope's tabulated quadrupole moment Q (Stone, IAEA, INDC(NDS)-0833, 2021). A site's number counts its element's sites in the structure's order.", "The gradients are those of the magnetic state, whose order, uneven filling of the orbitals or slight distortion can give a site a gradient or an asymmetry that the structure's symmetry forbids. Where it makes a site's atoms differ, the largest is given. An NQR line leaves out the hyperfine field of that order, which would split it.", "The remaining notes are on the crystal's structure and ground state.", "In our tests on oxides, the gap in r²SCAN with a U missed measured ones by 0.5 eV on average, and was about as often too wide as too narrow.", "r²SCAN+U can choose the wrong magnetic order, or give one to a crystal that really has none."], "caution": "The crystal's structure or ground state is in some doubt; see the notes after the results.", "structure": {"cell": {"a": 4.851, "c": 8.962}, "sites": [["K", "2d", "1/3", "2/3", 0.3551], ["Mn", "1a", 0, 0, 0], ["P", "2d", "1/3", "2/3", 0.8234], ["O", "2d", "1/3", "2/3", 0.6537], ["O", "6g", 0.0575, 0.3419, 0.8768]], "relaxed_in": "r²SCAN+U (U = 1.7 eV on Mn)", "starting_structure": "a calculated one from the Open Quantum Materials Database"}, "values": {"sites": {"K": {"Vzz_1e21_V_per_m2": -1.25, "asymmetry": 0.0, "isotope": "39K", "quadrupole_coupling_size_MHz": 1.83, "highest_NQR_line_MHz": 0.913}, "Mn": {"Vzz_1e21_V_per_m2": -0.6, "asymmetry": 0.0, "Vzz_axis": "along c", "isotope": "55Mn", "quadrupole_coupling_size_MHz": 4.79, "highest_NQR_line_MHz": 1.44}, "P": {"Vzz_1e21_V_per_m2": -2.19, "asymmetry": 0.0}, "O1": {"Vzz_1e21_V_per_m2": 7.88, "asymmetry": 0.0, "isotope": "17O", "quadrupole_coupling_size_MHz": 4.87, "highest_NQR_line_MHz": 1.46}, "O2": {"Vzz_1e21_V_per_m2": 11.3, "asymmetry": 0.5, "isotope": "17O", "quadrupole_coupling_size_MHz": 7.01, "highest_NQR_line_MHz": 2.02}}}, "ground_state": {"method": "r²SCAN+U", "program": "dft", "energy_above_hull_meV_per_atom": 0, "magnetic_order": "ferromagnetic", "kind_of_order_is_decided_in_this_method": false}, "notes_on_the_results": {"notes": ["By Löwdin's projections, Mn's d orbitals hold 4.86 electrons, and dxy + dx²−y² − (dxz + dyz)/2 − dz² is −0.02, with z along the axis of Vzz. These counts move charge from anions to cations, so they compare only between sites with like neighbours, and to about 0.03 electron. A positive imbalance makes Vzz more positive, but uneven p orbitals, which aren't counted, often outweigh it.", "The remaining notes are on the crystal's structure and ground state.", "The magnetic order is undecided, since the lowest states are too close to rank with confidence."]}, "run_times": {"this_property": ["r²SCAN+U single point with electric field gradients (13 atoms, 288 k-points, spin-polarised): 18 s on 16 vCPUs (Intel Xeon).", "r²SCAN+U single point (13 atoms, 288 k-points, spin-polarised): 24 s on 16 vCPUs (Intel Xeon).", "Together these used 11 vCPU-minutes."]}}